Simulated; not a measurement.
{"formula": "PtS", "space_group": "P4_2/m", "property": "point defect", "of": {"defect": "Pt vacancy", "site": ["Pt", "2e", 0, 0, 0.25]}, "method": {"name": "r²SCAN supercell at one k-point, searched from several starting structures in PBEsol, corrected for its size, and set against HSE06's band edges", "program": "VASP 6.6.1, with our DFT code for the band edges and the permittivity, and pydefect 0.10.1 for the correction", "known_error": "This sort of defect wasn't checked systematically, but donors' levels deeper than 0.1 eV were 0.4 eV from measured ones on average, and anion vacancies' 0.6 eV; formation energies were 0.5 eV off for Schottky and Frenkel pairs, nearly all in halides, and a like calculation of neutral oxygen vacancies was 0.8 eV off."}, "notes": ["Charges from +2 to −2 were calculated, in a supercell of 64 atoms whose images lie 11.3 Å apart. There, at one mean-value k-point, away from Γ, VASP relaxed 22 defect structures with PBEsol, and then, with r²SCAN, the best at each charge that the defect held. A relaxation stops, often at its first step in the second functional, once it is predicted to gain under 4 meV more in the first or 8 meV in the second, and that gain is counted. One that runs out of steps may have up to 50 meV left. The size correction (after Kumagai and Oba) uses a static permittivity of 15.3 to 15.9 by axis, from our DFT code's perturbation theory with r²SCAN. That functional gives this crystal a direct gap of only 0.54 eV, so the permittivity is a rough one, from a coarse k-mesh that avoids the points of high symmetry. Of three sites it is on the one that is lowest at a charge of −2, by 0.00 and 0.66 eV in PBEsol. Its other charges were started only there, and on another site its levels may differ.", "The remaining notes are on the crystal's structure and ground state.", "A real form can lie above another if it is made at high pressure or temperature. DFT can also misrank two forms, as r²SCAN puts rutile above anatase, and hcp Co above bcc."], "caution": "The crystal's structure or ground state is in some doubt; see the notes after the results.", "values": {"host_band_gap_eV": 1.25, "stable_charges": [0, -1, -2], "transition_levels": [{"charges": "0/-1", "above_valence_band_eV": 0.06, "below_conduction_band_eV": 1.2, "kind": "shallow acceptor"}, {"charges": "-1/-2", "above_valence_band_eV": 0.23, "below_conduction_band_eV": 1.02, "kind": "shallow acceptor"}], "formation_energy_with_fermi_level_at_valence_band_top_eV": {"0": 2.54, "-1": 2.6, "-2": 2.83}, "formation_energy_with_fermi_level_in_mid_gap_eV": 1.57, "growth_for_these_energies": {"favours_the_defect": "most", "chemical_potentials_from_elements_at_0_K_eV": {"Pt": -0.69}, "in_equilibrium_with": ["solid PtS₂ from the Materials Project"]}, "opposite_growth": {"chemical_potentials_from_elements_at_0_K_eV": {"Pt": 0.0}, "in_equilibrium_with": ["elemental Pt"], "adds_to_formation_energy_eV": 0.69}}, "structure": {"cell": {"a": 6.45, "c": 6.616}, "sites": [["Pt", "2c", 0, 0.5, 0], ["Pt", "2e", 0, 0, 0.25], ["Pt", "4j", 0.4709, 0.2556, 0], ["S", "8k", 0.1937, 0.3072, 0.2269]], "relaxed_in": "r²SCAN", "starting_structure": "a calculated one from the Materials Project"}, "ground_state": {"method": "r²SCAN", "program": "our DFT code", "energy_above_hull_meV_per_atom": 36, "magnetic_order": "none"}, "notes_on_the_results": {"notes": ["Aligned by the mean electrostatic potential, HSE06's valence-band top lies 0.56 eV below r²SCAN's, and its conduction-band bottom 0.30 eV above r²SCAN's, whose gap is 0.39 eV with the supercell's settings. These values leave out spin–orbit coupling, which narrows the ground state's gap by 0.07 eV. Unless it is said below, a deep level stays put while those edges move, so its depth changes by that edge's shift.", "The level (0/−1) is shallow: no deeper state of its hole was found by a search that began in PBEsol, and a hydrogen-like model with a calculated band mass of 0.99 free-electron masses binds it by roughly 0.056 eV. The level (−1/−2) is shallow: no deeper state of its hole was found by a search that began in PBEsol, and a hydrogen-like model with a calculated band mass of 0.99 free-electron masses binds it by roughly 0.23 eV.", "At a charge of −2, its 4 nearest S (at first 2.35 Å away) move by under 0.05 Å on average.", "At a charge of 0 or above, the vacancy's holes can bond the anions around it in many ways. So further starting structures brought those anions together, or moved one towards the empty site. The most promising new structures, if any, were also relaxed in r²SCAN, and count where it finds them clearly lower. A still lower one isn't ruled out. This method can miss carriers that trap themselves on low-spin Co in its oxides, so it may miss one on Pt here, and a shallow level may in truth be deep.", "The remaining notes are on the crystal's structure and ground state.", "The crystal lies 36 meV per atom above another structure of this formula, a measured one (COD 1011334) in space group P4_2/mmc.", "In r²SCAN, a gap as narrow as this crystal's is often half the real one, or less."]}, "run_times": {"this_property": ["Our DFT code, r²SCAN single point (16 atoms, 36 k-points): 6 s on 4 vCPUs (AMD EPYC).", "Our DFT code, HSE06 single point with band energies (16 atoms, 54 k-points, bands at 5 k-points): 1.7 min on 16 vCPUs (AMD EPYC).", "Our DFT code, r²SCAN single point with band energies (16 atoms, 5×5×5 k-mesh, bands at 4 k-points): 14 s on 4 vCPUs (AMD EPYC).", "Our DFT code, r²SCAN DFPT permittivity and Born charges with their ground state (16 atoms, 32 k-points): 2.5 min on 16 vCPUs (AMD EPYC).", "Our DFT code, r²SCAN DFPT Γ-point phonons with their ground state (16 atoms, 32 k-points): 10 min on 16 vCPUs (AMD EPYC).", "pydefect, finite-size charge corrections, 19 runs: 2 to 4 s each on 4 vCPUs, summing to 53 s.", "Its runs, timed or not, include those on the perfect crystal, and any on an element, but not those behind its hull of competing phases."]}}